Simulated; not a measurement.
{"formula": "GeO2", "space_group": "P4_2/mnm", "property": "relaxed structure and ground state", "method": {"name": "LDA", "program": "dft", "in_general": "The crystal is relaxed with density functional theory in a plane-wave PAW code, using LDA, the local density approximation, with spin. DFT starts from a learned potential's guess (PET-MAD or PET-OMat) where that lies near the starting structure, and from the starting structure too where the guess goes far. A few collinear magnetic orders are tried wherever a moment survives, and the relaxation keeps the starting symmetry unless such an order lowers it. All this is at 0 K, for perfectly ordered crystals, without zero-point energy, spin–orbit coupling, a Hubbard U or long-range dispersion forces.", "caveats": ["Its PAW files were made for PBE, and in tests two programs' LDA formation energies typically differed by 0.01 eV per atom, and by 0.02 in oxides."]}, "structure": {"cell": {"a": 4.379, "c": 2.865}, "sites": [["Ge", "2a", 0, 0, 0], ["O", "4f", 0.3058, 0.3058, 0]], "relaxed_in": "LDA", "starting_structure": "a measured one from the Crystallography Open Database", "before_relaxation": {"space_group": "P4_2/mnm", "cell": {"a": 4.397, "c": 2.863}, "sites": [["Ge", "2a", 0, 0, 0], ["O", "4f", 0.3063, 0.3063, 0]]}}, "values": {"volume_Å3_per_atom": 9.16, "density_g_per_cm3": 6.33, "formation_energy_eV_per_atom": -2.023, "band_gap_eV": 1.91, "least_direct_gap_eV": 1.91, "magnetic_order": "none"}, "measured": ["Measured at an unlisted temperature: a = 4.397 Å and c = 2.863 Å (Haines et al., Physics and Chemistry of Minerals, 2000; COD 9006849). The relaxed volume is 0.8% smaller. In the measured cell, the relaxed fractional coordinates put every atom within 0.01 Å of its measured place."], "notes_on_the_results": {"notes": ["Relaxed GeO₂: space group P4_2/mnm, 6 atoms in the primitive cell, 9.16 Å³ per atom, 6.33 g/cm³", "Neighbours: Ge has 6 O (4 at 1.87 and 2 at 1.89 Å) [GeO₆ octahedron, angles 80 to 100°]. O has 3 Ge (2 at 1.87 and 1 at 1.89 Å). The shortest Ge–Ge distance is 2.86 Å.", "Formation energy: −2.023 eV per atom, from Ge (space group Fd-3m) and O₂ molecules.", "Magnetism: no moments survive from a start with parallel spins.", "Band gap (LDA): 1.91 eV, direct, at Γ."]}, "run_times": {"this_calculation": ["LDA single point, 2 runs (6 atoms): 2 s (648 k-points) and 4 s (160 k-points, spin-polarised) on 4 vCPUs (Intel Xeon).", "LDA relaxation (6 atoms, 160 k-points, 6 steps): 6 s on 4 vCPUs (Intel Xeon).", "LDA single point with band energies, 2 runs (6 atoms, 160 k-points): 1 s (bands at 3 k-points) and 2 s (bands at 118 k-points) on 4 vCPUs (AMD EPYC).", "Together these used 60 vCPU-seconds."]}}